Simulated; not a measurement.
{"formula": "Ca2GaRhO6", "space_group": "P2_1/c", "property": "magnetic moments under pressure", "method": {"name": "r²SCAN, from cells of slightly less and more volume with the shape and atoms relaxed, at 0 K", "program": "dft", "known_error": "In our tests of r²SCAN on three strongly magnetic metals, the net moment's fall with pressure was within 12% of the measured one in two of them, but three times too small in YFe₂, and in 29 crystals whose d ln m/d ln V was 1 or more, another meta-GGA found no magnetic order in half, and typically differed by a factor of two in the rest."}, "notes": ["The remaining notes are on the crystal's structure and ground state.", "Without a U, r²SCAN can turn an insulating oxide or halide with moments into a metal.", "r²SCAN can give a metal moments that are too large, or that the real one lacks, and can choose the wrong order."], "caution": "The crystal's structure or ground state is in some doubt; see the notes after the results.", "structure": {"cell": {"a": 5.338, "b": 5.472, "c": 9.277, "beta": 125.03}, "sites": [["Ca", "4e", 0.2607, 0.0526, 0.749], ["Ga", "2a", 0, 0, 0], ["Rh", "2d", 0.5, 0, 0.5], ["O", "4e", 0.1625, 0.0233, 0.2495], ["O", "4e", 0.249, 0.7032, 0.0436], ["O", "4e", 0.3443, 0.2055, 0.0467]], "relaxed_in": "r²SCAN", "starting_structure": "a calculated one from the Alexandria database"}, "values": {"log_moment_slope_with_log_volume": 0.06, "hydrostatic_bulk_modulus_GPa": 177}, "ground_state": {"method": "r²SCAN", "program": "dft", "energy_above_hull_meV_per_atom": 37, "magnetic_order": "ferromagnetic", "kind_of_order_is_decided_in_this_method": false}, "notes_on_the_results": {"notes": ["With 2% less and more volume (steps of 0.02 in ln V), and the shape and atoms relaxed, in the same magnetic order, the pressure changes by +3.71 and −3.36 GPa, which is a bulk modulus of 177 GPa. Each 1% of volume changes a by 0.34%, b by 0.34% and c by 0.31%, and the angles too.", "The integral of the spin density's size, which is 0.21 μB per atom, changes by −0.12% when squeezed and by +0.14% when stretched, so d ln m/d ln V is 0.06. The net moment doesn't change.", "The remaining notes are on the crystal's structure and ground state.", "The magnetic order is undecided, since the lowest states are too close to rank with confidence.", "The ground state leaves out spin–orbit coupling, which is strong on Rh, and can change or remove the moments, and with them the order and any gap."]}, "run_times": {"this_property": ["r²SCAN relaxation in a fixed cell, 9 runs (20 atoms, 392 k-points, spin-polarised): from 52 s (3 steps) to 1.7 min (5 steps) on 16 vCPUs, summing to 12 min."]}}